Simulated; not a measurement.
{"formula": "BaNiO3", "space_group": "P6_3/mmc", "property": "point defect", "of": {"defect": "C on O's site"}, "method": {"name": "r²SCAN supercell at one k-point, searched from several starting structures in PBEsol, relaxed in VASP, given its energies by single points in our DFT code, corrected for its size, and set against HSE06's band edges", "program": "VASP 6.6.1 for the supercells' structures, with our DFT code for their energies, our DFT code for the band edges and the permittivity, and pydefect 0.10.1 for the correction", "known_error": "Twenty-four acceptors' levels were 0.26 eV from measured ones on average, and mostly too deep; formation energies were 0.5 eV off for Schottky and Frenkel pairs, nearly all in halides, and a like calculation of neutral oxygen vacancies was 0.8 eV off. All those tests but the oxygen vacancies' had VASP's energies for the supercells, and not our DFT code's. The cells weren't relaxed again in our DFT code, which would usually change the energies only slightly."}, "notes": ["Charges from +2 to −2 were calculated, in a supercell of 60 atoms whose images lie 9.6 Å apart. There, at one mean-value k-point, away from Γ, VASP relaxed 13 defect structures with PBEsol, and then, with r²SCAN, the best at each charge that the defect held. A relaxation stops, often at its first step in the second functional, once it is predicted to gain under 4 meV more in the first or 8 meV in the second, and that gain is counted. One that runs out of steps may have up to 50 meV left. The size correction (after Kumagai and Oba) uses a static permittivity of 12 to 103 by axis.", "O₂ is taken as no richer than at 1000 K and 1 bar, and all else is at 0 K.", "The remaining notes are on the crystal's structure and ground state.", "The gap in r²SCAN is typically 20 to 30% too narrow, by our tests."], "caution": "Some of these results are doubtful; see the notes after them.", "values": {"host_band_gap_eV": 3.25, "stable_charges": [1, 0], "further_charges_may_be_stable": true, "transition_levels": [{"charges": "+1/0", "above_valence_band_eV": null, "below_conduction_band_eV": null}], "formation_energy_with_fermi_level_at_valence_band_top_eV": {"+2": 4.34, "+1": 3.35, "0": null}, "formation_energy_with_fermi_level_in_mid_gap_eV": 4.97, "growth_for_these_energies": {"favours_the_defect": "most", "chemical_potentials_from_elements_at_0_K_eV": {"C": -3.26, "O": -1.54}, "in_equilibrium_with": ["solid NiO from the Materials Project", "solid BaCO₃ from the Materials Project", "solid BaNiO₂ from the Materials Project"]}, "unpaired_electrons": {"+1": 1}}, "structure": {"cell": {"a": 5.65, "c": 4.779}, "sites": [["Ba", "2c", "1/3", "2/3", 0.25], ["Ni", "2a", 0, 0, 0], ["O", "6h", 0.8533, 0.7066, 0.25]], "relaxed_in": "r²SCAN", "starting_structure": "a calculated one from the Materials Project"}, "ground_state": {"method": "r²SCAN", "program": "our DFT code", "energy_above_hull_meV_per_atom": 0, "magnetic_order": "none"}, "notes_on_the_results": {"notes": ["Aligned by the mean electrostatic potential, HSE06's valence-band top lies 1.19 eV below r²SCAN's, and its conduction-band bottom 0.45 eV above r²SCAN's, whose gap is 1.61 eV with the supercell's settings. Unless it is said below, a deep level stays put while those edges move, so its depth changes by that edge's shift.", "The formation energies and levels are from single points in our DFT code with r²SCAN, at the same k-point, on the structures that VASP relaxed: the perfect cell's and the defect's at charges of +2, +1 and 0. The elements' energies are our DFT code's too, as the chemical potentials are. The structures, the spins, the orbitals that decide which states count and the band masses are VASP's. So are r²SCAN's own gap and band edges above.", "The level (+1/0) isn't given: a further electron may well be held like the one before it, but this method can't show how deeply. It isn't known whether the defect can turn negative.", "At a charge of +1, with one unpaired electron and 80% of the atoms' spin on two Ni and two O, it has 1 O at 1.19 Å and 2 Ni at 1.78 Å, where O had 2 Ni at 1.87 Å, and lies 2.3 Å off the site, and one O atom has moved 0.9 Å away from the defect's site.", "At a charge of 0 it or the atoms near it can rearrange, but the best such structure that was found misses being stable by 0.52 eV where it comes nearest: it has 1 O at 1.36 Å and 2 Ni at 1.86 Å, where O had 2 Ni at 1.87 Å, and lies 0.7 Å off the site, and one O atom has moved 0.7 Å towards the defect's site.", "These further numbers aren't settled. By r²SCAN's own states, at +2, +1 and 0, (+1/0) lies 0.49 eV inside the conduction band.", "These numbers aren't settled, and are only for information. With the Fermi level at the valence-band top, the formation energy came out at 6.57 eV or less at a charge of 0. A bound isn't a run's energy, but that of the next charge with a weakly bound carrier added.", "At a charge of +1 it has moved so far that it is really an interstitial beside a vacancy. Only the nearest neighbours are listed, so longer bonds may be left out. The host's Ni may turn high-spin beside a defect, which wasn't sought, so lower states may have been missed. In such a compound of Ni, HSE06's gap may be too wide as well as too narrow, and the levels' depths err with it. The edges' error also passes into the formation energies of charged states, and of those with a shallow or localised carrier.", "The remaining notes are on the crystal's structure and ground state.", "The crystal's relaxation began in space group P6_3mc with 10 atoms in the primitive cell, and ended within 0.03 Å of the higher symmetry of space group P6_3/mmc."]}, "run_times": {"this_property": ["Our DFT code, r²SCAN single point, 5 runs: from 7 s (10 atoms, 80 k-points) to 32 s (60 atoms, 1 k-point, spin-polarised, charged cell) on 4 vCPUs, summing to 89 s.", "Our DFT code, HSE06 single point with band energies (10 atoms, 80 k-points, bands at 2 k-points): 26 s on 16 vCPUs (AMD EPYC).", "Our DFT code, r²SCAN single point with band energies (10 atoms, 150 k-points, bands at 4 k-points): 11 s on 4 vCPUs (AMD EPYC).", "Our DFT code, r²SCAN DFPT Γ-point phonons, permittivity and Born charges with their ground state (10 atoms, 150 k-points, further k-points of its own for the field's response): 18 s on 16 vCPUs (AMD EPYC).", "Our DFT code, r²SCAN DFPT Γ-point phonons with their ground state (10 atoms, 576 k-points): 32 s on 16 vCPUs (AMD EPYC).", "pydefect, finite-size charge corrections, 12 runs: 2 to 3 s each on 4 vCPUs, summing to 26 s.", "Its runs, timed or not, include those on the perfect crystal, and any on an element, but not those behind its hull of competing phases."]}}